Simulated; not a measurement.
{"formula": "Pd3Sn2Ge", "space_group": "P2_1/m", "property": "Bader charges", "method": {"name": "r²SCAN, with Bader's analysis of the density", "program": "our DFT code", "known_error": "In our tests on over 100 crystals, our DFT code's and VASP's mean charges of an element differed by 0.01 e in the median, and by about 0.3 e at most, in perchlorates, where our DFT code's match a calculation with all the electrons."}, "notes": ["Sites are numbered by element in the order of the structure's list, and are given only where an element's atoms differ by 0.05 e or more.", "A Bader charge is not an oxidation state: in a salt it's usually smaller, and in an alloy it also counts how the atoms share the space.", "Our own script averages the atoms' charges, and gives any maximum of the density on a bond between two like atoms of a non-metal or metalloid to those atoms.", "Electrons between the atoms, as in an electride, count as an atom's unless the density has a maximum there.", "The values leave out spin–orbit coupling."], "structure": {"cell": {"a": 6.422, "b": 3.59, "c": 9.811, "beta": 102.46}, "sites": [["Pd", "2e", 0.0844, 0.25, 0.1929], ["Pd", "2e", 0.2779, 0.25, 0.8199], ["Pd", "2e", 0.2938, 0.25, 0.5022], ["Sn", "2e", 0.5115, 0.25, 0.2985], ["Sn", "2e", 0.7299, 0.25, 0.9657], ["Ge", "2e", 0.9617, 0.25, 0.6183]], "relaxed_in": "r²SCAN", "starting_structure": "a calculated one from the Alexandria database"}, "values": {"mean_charges_e": {"Pd": -0.51, "Sn": 0.58, "Ge": 0.38}, "charges_of_unlike_sites_e": {"Pd1": -0.47, "Pd2": -0.57, "Pd3": -0.49, "Sn1": 0.65, "Sn2": 0.51}, "mean_basin_volumes_Å3": {"Pd": 18.6, "Sn": 19.5, "Ge": 15.6}}, "ground_state": {"method": "r²SCAN", "program": "our DFT code", "energy_above_hull_meV_per_atom": 63, "magnetic_order": "none"}, "run_times": {"this_property": ["Our DFT code, r²SCAN single point with Bader charges (12 atoms, 392 k-points): 22 s on 16 vCPUs (Intel Xeon)."]}}